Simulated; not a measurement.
{"formula": "Ta2Fe", "space_group": "P-3m1", "property": "plasma frequency and Fermi velocity", "method": {"name": "r²SCAN", "program": "The DFT code and BoltzTraP2 26.3.1", "known_error": "In our tests on 28 metals, its plasma frequencies missed the measured ones by 13% in the median and were mostly too high, most of all in the magnets Fe and FeSn, at 1.7 and 2.6 times the measured."}, "notes": ["BoltzTraP2 interpolated the bands from 2240 irreducible k-points. The sums over the Fermi surface are at 300 K, without spin–orbit coupling, averaged over magnetic domains. The plasma frequency is Drude's, unscreened. All electrons are taken to have one mean free path λ, which isn't calculated. Correlations that make electrons heavier are left out.", "These are the figures of the magnetic order that is given, and can change much with that order.", "The remaining notes are on the crystal's structure and ground state.", "r²SCAN puts the magnetic metals Cr, Fe and Co too low in energy beside many of their compounds, so one that has been made can seem unstable, most of all where that element is among its competing phases.", "r²SCAN can give a metal moments that are too large, or that the real one lacks, and can choose the wrong order."], "caution": "The crystal's structure or ground state is in some doubt; see the notes after the results.", "values": {"plasma_frequency_eV": 2.84, "rms_fermi_velocity_1e5_m_per_s": 2.42, "resistivity_times_mean_free_path_1e-16_ohm_m2": 16.2, "lowest_plasma_frequency_eV": 2.7, "highest_plasma_frequency_eV": 2.9, "resistivity_times_mean_free_path_along_best_axis_1e-16_ohm_m2": 15.7, "resistivity_times_mean_free_path_along_worst_axis_1e-16_ohm_m2": 17.3}, "structure": {"cell": {"a": 4.462, "c": 5.45}, "sites": [["Ta", "1a", 0, 0, 0], ["Ta", "1b", 0, 0, 0.5], ["Ta", "2d", "1/3", "2/3", 0.1779], ["Fe", "2d", "1/3", "2/3", 0.6713]], "relaxed_in": "r²SCAN", "starting_structure": "a guess, made by putting other elements into a known structure and scaling its cell"}, "ground_state": {"method": "r²SCAN", "program": "dft", "energy_above_hull_meV_per_atom": 144, "magnetic_order": "antiferromagnetic"}, "notes_on_the_results": {"notes": ["The plasma frequency is 2.90 eV in the ab plane and 2.70 along c, with a root mean square of 2.84. On their own k-mesh, these sums have 0.82 states per eV and atom at the Fermi level.", "The resistivity times λ is 15.7 × 10⁻¹⁶ Ω m² in the ab plane and 17.3 along c, with a harmonic mean of 16.2.", "The remaining notes are on the crystal's structure and ground state.", "Another structure of this formula, one built by analogy with a form of Ta₂Ni, in space group I4/mcm, lies 83 meV per atom below the crystal.", "In its magnetic order, a distortion strains the crystal by up to 0.6% and shifts atoms by up to 0.02 Å, which is averaged out in the structure that is given."]}, "run_times": {"this_property": ["r²SCAN single point with band energies, 12 runs (12 atoms, 576 k-points, spin-polarised): from 26 s to 2.0 min (both of those: bands at 448 k-points) on 16 vCPUs, summing to 13 min.", "BoltzTraP2, band interpolation and Boltzmann transport, 4 runs (12 atoms, 16 bands): from 8 s (119 irreducible k-points) to 38 s (2,240 irreducible k-points) on 4 vCPUs (AMD EPYC), summing to 64 s.", "Together these used 3.5 vCPU-hours."]}}